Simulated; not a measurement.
{"material": "amorphous Ta₆₀Zr₃₂Si₈ oxide", "nominal_atomic_percent": {"O": 69.7, "Si": 2.42, "Ta": 18.18, "Zr": 9.7}, "how_its_cells_were_made": "The learned potential PET-MAD-S 1.6 cooled 6 melts of about 99 atoms (starting temperature 4000 to 4500 K) at 87 to 98 K/ps, with its pressure corrected to DFT's, to 45% of their starting temperature, and then to 300 K in a few ps. VASP, in r²SCAN+rVV10 without spin, then relaxed each glass's atoms and volume at 0 K. Springs kept the hot anions from pairing. So fast a quench leaves more disorder than a real glass has, and the composition may really crystallise or unmix.", "cell": "Number 5 of 6. One cell's values scatter about the glass's.", "atoms_in_the_cell": {"O": 69, "Si": 2, "Ta": 18, "Zr": 10}, "structure": {"method": "A learned potential's quench, last relaxed in r²SCAN+rVV10 by our DFT code.", "cubic_cell_side_angstrom": 11.084, "positions_angstrom": {"O": [[4.64, 4.99, 7.93], [1.6, 3.33, 8.41], [0.76, 10.33, 7.57], [6.73, 9.21, 4.36], [4.53, 2.13, 6.93], [3.57, 8.13, 3.33], [10.54, 9.53, 5.28], [7.36, 1.77, 4.91], [0.26, 1.68, 6.66], [5.26, 2.23, 3.37], [9.4, 2.79, 3.6], [4.61, 10.69, 2.83], [9.83, 3.58, 8.78], [4.15, 3.81, 5.12], [8.59, 10.93, 3.96], [7.55, 7.72, 0.05], [1.05, 8.2, 9.48], [2.02, 10.45, 1.81], [1.14, 7.74, 6.39], [10.91, 0.81, 4.43], [6.14, 0.03, 7.66], [9.63, 9.67, 9.15], [9.5, 11.07, 0.71], [4.36, 10.25, 0.07], [7.0, 8.44, 8.55], [4.6, 7.63, 9.54], [0.77, 5.66, 9.6], [4.04, 3.03, 9.8], [3.03, 1.54, 0.84], [5.15, 8.16, 1.33], [0.76, 7.17, 3.56], [9.7, 5.23, 3.36], [3.67, 0.41, 8.89], [4.06, 9.23, 7.1], [0.7, 5.62, 1.44], [7.68, 5.85, 8.96], [9.22, 7.97, 3.29], [2.6, 7.82, 0.93], [0.49, 1.52, 1.59], [8.49, 6.18, 5.87], [6.95, 3.21, 8.01], [9.72, 2.5, 0.16], [8.95, 0.4, 6.72], [7.59, 1.74, 1.93], [5.04, 0.26, 5.22], [8.37, 1.11, 9.42], [3.58, 7.11, 5.56], [2.62, 0.63, 6.13], [0.44, 0.51, 10.26], [6.02, 1.44, 10.89], [7.07, 10.31, 10.14], [7.58, 3.8, 10.93], [6.06, 7.08, 6.45], [10.77, 7.78, 0.75], [6.48, 4.4, 5.43], [5.78, 5.69, 0.38], [2.93, 5.56, 11.0], [1.97, 9.78, 4.67], [4.01, 4.55, 2.38], [0.32, 5.12, 6.78], [2.58, 6.31, 8.03], [2.34, 1.56, 3.41], [6.92, 10.33, 1.76], [7.22, 4.22, 2.99], [9.0, 5.59, 1.03], [9.85, 7.15, 8.01], [9.39, 3.27, 6.13], [8.3, 8.86, 6.53], [5.59, 6.22, 3.42]], "Si": [[1.97, 1.0, 1.96], [10.59, 1.13, 0.38]], "Ta": [[5.47, 3.7, 6.89], [3.72, 9.53, 1.75], [7.54, 5.92, 10.89], [8.2, 2.92, 9.41], [0.02, 3.34, 7.43], [2.03, 7.94, 4.7], [7.62, 0.38, 0.55], [1.21, 6.8, 0.07], [5.36, 4.16, 3.59], [0.58, 6.68, 7.86], [10.37, 6.68, 2.34], [4.23, 1.31, 10.47], [9.2, 1.49, 5.2], [7.96, 7.13, 7.46], [8.8, 9.2, 4.65], [4.36, 11.07, 7.13], [0.8, 10.97, 5.7], [0.29, 9.95, 9.27]], "Zr": [[5.34, 7.75, 4.55], [5.88, 8.76, 10.54], [4.35, 7.27, 7.63], [6.48, 0.36, 3.59], [7.9, 10.36, 8.16], [3.74, 1.78, 4.76], [8.78, 3.47, 1.86], [8.48, 4.5, 4.78], [4.19, 6.32, 1.39], [2.9, 4.61, 9.24]]}}, "density": {"method": "The volume that VASP's r²SCAN+rVV10 gave after the learned potential's quench.", "known_error": "It was 4% from the measured density (root mean square) in 45 oxide glasses and dense films.", "g_per_cm3": 6.5}, "thermal_conductivity": {"method": "Calculated by the harmonic theory of Allen and Feldman, in r²SCAN+rVV10 without spin, by our plane-wave PAW DFT code. That relaxed the cell's atoms again at its volume, to 0.003 eV/Å, and found its force constants by perturbation theory, at 500 eV and Γ. They were interpolated to 4×4×4 wavevectors, with the long-ranged forces of the Born charges. A mode's diffusivity sums its couplings to the others by the heat flux, and we gave that sum's delta function a Gaussian's standard deviation of 1.1 meV, which is four spacings of the lower half of the modes. The modes have Bose–Einstein statistics, and the structure is frozen at every temperature. Anharmonicity, the long free paths of sound waves, any electrons' heat and a film's interfaces are left out.", "known_error": "It usually reads low, and it failed its check on films. For about 55 bulk oxide glasses at room temperature, it gave a median 0.8 of the measured value, and 0.65 to 1.1 for eight in ten. About a quarter of those were measured as diffusivities, which we multiplied by our own heat capacities. For 19 oxide and nitride films the median was 0.8 too, but that range was 0.5 to 1.6, and it predicted the changes between one laboratory's films no better than assuming none. In–Zn and In–Ga–Zn oxides read 0.45 to 0.75, and no oxide of Hf or Zr could be checked. Other temperatures are nearly unchecked, and the cold values can be much lower still, as Si₃N₄'s was at 100 K.", "at_300_k_w_per_m_k": 0.741, "along_x_y_and_z_at_300_k_w_per_m_k": [0.737, 0.739, 0.747], "by_temperature_w_per_m_k": {"100 K": 0.382, "150 K": 0.519, "200 K": 0.618, "250 K": 0.689, "300 K": 0.741, "400 K": 0.809, "500 K": 0.849, "600 K": 0.874}}, "dielectric_response": {"method": "Perturbation theory in r²SCAN+rVV10 by our DFT code, on a shifted 2×2×2 mesh, with the ions' part from the harmonic modes at Γ. One soft mode can dominate that part in a cell.", "known_error": "These weren't themselves checked against measurements. In 356 oxide cells both constants were a median 2% above those of a method in VASP, whose static constant erred by about 25% against measured oxides. That one was 1.6 to 1.8 times too high for five of nine films with much La or Zr, and only 0.4 to 0.6 of the four highest measured constants, those of Nb₂O₅, SrTa₂O₆, LaLuO₃ and a bismuth borate.", "electronic_dielectric_constant": 4.16, "static_dielectric_constant": 18.9, "mean_born_charges_e": {"O": -2.44, "Si": 3.85, "Ta": 5.99, "Zr": 5.31}}, "run_times": ["r²SCAN+rVV10 relaxation, perturbation theory with a field and Allen–Feldman sums in our DFT code (99 atoms): 585 s on 16 vCPUs (AMD EPYC)."]}